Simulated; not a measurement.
{"formula": "Lu2ZrO5", "space_group": "Cmcm", "property": "band gap under pressure", "method": {"name": "r²SCAN, from cells of slightly less and more volume with the shape and atoms relaxed, at 0 K", "program": "dft", "known_error": "In our tests of r²SCAN on nine mostly stiff crystals without moments, the gap's dE/d ln V was on average 1.0 eV from the measured one and its dE/dP 7 meV per GPa, though a soft crystal's error per GPa can be many times that."}, "notes": ["The remaining notes are on the crystal's structure and ground state.", "The gap in r²SCAN is typically 20 to 30% too narrow, by our tests."], "caution": "Some of these results are doubtful; see the notes after them.", "values": {"gap_slope_with_pressure_meV_per_GPa": 5.0, "gap_slope_with_log_volume_eV": -0.8, "least_direct_gap_slope_with_log_volume_eV": -1.0, "hydrostatic_bulk_modulus_GPa": 159}, "structure": {"cell": {"a": 4.059, "b": 10.937, "c": 10.772}, "sites": [["Lu", "8f", 0, 0.1397, 0.0641], ["Zr", "4c", 0, 0.8201, 0.25], ["O", "4c", 0, 0.2556, 0.25], ["O", "8f", 0, 0.0481, 0.6182], ["O", "8f", 0, 0.2948, 0.5828]], "relaxed_in": "r²SCAN", "starting_structure": "a calculated one, made by putting other elements into a structure from the Materials Project or the Crystallography Open Database and relaxing it with the learned potential PET-OMat"}, "ground_state": {"method": "r²SCAN", "program": "dft", "energy_above_hull_meV_per_atom": 37, "band_gap_eV": 4.54, "magnetic_order": "none"}, "notes_on_the_results": {"notes": ["With 2% less and more volume (steps of 0.02 in ln V), and the shape and atoms relaxed, the pressure changes by +3.31 and −3.05 GPa, which is a bulk modulus of 159 GPa. Each 1% of volume changes a by 0.35%, b by 0.31% and c by 0.35%.", "The r²SCAN gap changes by +14 meV when squeezed and by −18 meV when stretched, so dE/d ln V is −0.80 eV and dE/dP is 5.0 meV per GPa.", "The least direct gap changes by +17 meV when squeezed and by −23 meV when stretched, so its dE/d ln V is −1.00 eV and its dE/dP is 6.3 meV per GPa.", "A slope of under 1 eV in the volume is within the method's error, so even its sign is unsure."]}, "run_times": {"this_property": ["r²SCAN relaxation in a fixed cell, 6 runs (16 atoms, 180 k-points): from 11 s (1 step) to 30 s (5 steps) on 16 vCPUs (AMD EPYC), summing to 1.9 min.", "r²SCAN single point with band energies, 3 runs (16 atoms, 48 k-points, bands at 32 k-points): 15 to 17 s each on 4 vCPUs (AMD EPYC), summing to 48 s.", "Together these used 34 vCPU-minutes."]}}